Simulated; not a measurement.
{"formula": "YRh", "space_group": "Pm-3m", "property": "relaxed structure and ground state", "method": {"name": "vdW-DF-cx", "program": "VASP 6.6.1", "in_general": "The crystal is relaxed with density functional theory in VASP, a plane-wave PAW code, using vdW-DF-cx, a nonlocal van der Waals functional, with spin. DFT starts from a learned potential's guess (PET-MAD or PET-OMat) where that lies near the starting structure, and from the starting structure too where the guess goes far. A few collinear magnetic orders are tried wherever a moment survives, and the relaxation keeps the starting symmetry unless such an order lowers it. All this is at 0 K, for perfectly ordered crystals, without zero-point energy, spin–orbit coupling or a Hubbard U. VASP gives the energies, forces and stresses, and our own optimiser moves the atoms and the cell, with the stress corrected for the finite cutoff."}, "structure": {"cell": {"a": 3.381}, "sites": [["Y", "1a", 0, 0, 0], ["Rh", "1b", 0.5, 0.5, 0.5]], "relaxed_in": "vdW-DF-cx", "starting_structure": "a measured one from the Crystallography Open Database", "before_relaxation": {"space_group": "Pm-3m", "cell": {"a": 3.407}, "sites": [["Y", "1a", 0, 0, 0], ["Rh", "1b", 0.5, 0.5, 0.5]]}}, "values": {"volume_Å3_per_atom": 19.32, "density_g_per_cm3": 8.24, "formation_energy_eV_per_atom": -0.836, "band_gap_eV": 0.0, "magnetic_order": "none"}, "measured": ["Measured at an unlisted temperature: a = 3.407 Å (Dwight et al., Acta Crystallographica 18, 835, 1965; COD 2310893). The relaxed volume is 2.3% smaller."], "notes_on_the_results": {"notes": ["Relaxed YRh: space group Pm-3m, 2 atoms in the primitive cell, 19.32 Å³ per atom, 8.24 g/cm³", "Neighbours: Y has 8 Rh at 2.93 Å and 6 Y at 3.38 Å. Rh has 8 Y at 2.93 Å and 6 Rh at 3.38 Å.", "Formation energy: −0.836 eV per atom, from hcp Y (space group P6_3/mmc) and fcc Rh (space group Fm-3m).", "Magnetism: no moments. No lower state came from starting with parallel spins.", "Band gap (vdW-DF-cx): none, so it is a metal. The density of states at the Fermi level, averaged over about 0.1 eV, is 0.47 per eV per atom."]}, "run_times": {"this_calculation": ["VASP, vdW-DF-cx single point, 3 runs (2 atoms, light settings): from 20 s (108 k-points, spin-polarised) to 26 s (11×11×11 k-mesh, spin-polarised) on 16 vCPUs (Intel Xeon), summing to 69 s.", "The learned potential PET-OMat, finite-difference Hessian to precondition DFT's relaxation, 2 runs (2 atoms): 9 to 11 s each on 4 vCPUs (Intel Xeon).", "VASP, vdW-DF-cx relaxation, 2 runs (2 atoms): 21 min (1,372 k-points, 16 steps) and 30 min (2,916 k-points, 11 steps) on 16 vCPUs (Intel Xeon).", "VASP, vdW-DF-cx single point with band energies (2 atoms, 1,024 k-points, bands at 118 k-points): 35 s on 16 vCPUs (AMD EPYC).", "Together these used 14 vCPU-hours."]}}